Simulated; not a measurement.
{"formula": "RbLiPdF6", "space_group": "P312", "property": "Bader charges", "method": {"name": "r²SCAN, with Bader's analysis of the density", "program": "our DFT code", "known_error": "In our tests on over 100 crystals, our DFT code's and VASP's mean charges of an element differed by 0.01 e in the median, and by about 0.3 e at most, in perchlorates, where our DFT code's match a calculation with all the electrons."}, "notes": ["A Bader charge is not an oxidation state: in a salt it's usually smaller, and in an alloy it also counts how the atoms share the space.", "Our own script averages the atoms' charges, and gives any maximum of the density on a bond between two like atoms of a non-metal or metalloid to those atoms.", "The remaining notes are on the crystal's structure and ground state.", "In our tests on compounds of Rh, Ir, Pd, Pt or Au with oxygen or a halogen, the gap in r²SCAN was typically 30 to 50% narrower than HSE06's, which may itself be too wide."], "values": {"mean_charges_e": {"Rb": 0.94, "Li": 0.92, "Pd": 1.89, "F": -0.63}, "mean_basin_volumes_Å3": {"Rb": 26.6, "Li": 3.0, "Pd": 10.4, "F": 15.6}}, "structure": {"cell": {"a": 5.202, "c": 6.21}, "sites": [["Rb", "1a", 0, 0, 0], ["Li", "1d", "1/3", "2/3", 0.5], ["Pd", "1f", "2/3", "1/3", 0.5], ["F", "6l", 0.3729, 0.0182, 0.6737]], "relaxed_in": "r²SCAN", "starting_structure": "a calculated one from the Alexandria database"}, "ground_state": {"method": "r²SCAN", "program": "our DFT code", "energy_above_hull_meV_per_atom": 23, "magnetic_order": "none"}, "notes_on_the_results": {"notes": ["The basins leave out 8% of the cell, where the density is under 0.001 electrons per bohr³."]}, "run_times": {"this_property": ["Our DFT code, r²SCAN single point with Bader charges (9 atoms, 294 k-points): 24 s on 4 vCPUs (Intel Xeon)."]}}